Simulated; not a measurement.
{"formula": "NaTlSrCl6", "space_group": "P-31c", "property": "relaxed structure and formation energy", "method": {"name": "r²SCAN+rVV10", "program": "our DFT code"}, "notes": ["A learned potential took the relaxation's first steps, and DFT finished it. No distortion of lower symmetry was looked for, except any that an order of spins or orbitals brings, so the crystal may be unstable against one.", "The values with spin–orbit coupling rest on a further run, with no atom moved. All the others leave it out. In our tests on six compounds, our DFT code and VASP differed by 0.01 eV per atom on average in the coupling's effect on the formation energy.", "The hull is built from a list of measured and predicted phases of these elements, in the same method. Most of those were relaxed by a learned potential and then loosely by DFT, which in a few left the potential's cell as it was.", "Without spin–orbit coupling, which lowers free atoms of Tl, Pb, Bi and Po, the cohesive energy is too high.", "Our list of phases has no other structure of this formula, so none was compared.", "The gap of a halide in r²SCAN+rVV10 is typically 25 to 35% too narrow, by our tests."], "structure": {"cell": {"a": 7.011, "c": 11.819}, "sites": [["Na", "2b", 0, 0, 0], ["Tl", "2c", "1/3", "2/3", 0.25], ["Sr", "2d", "2/3", "1/3", 0.25], ["Cl", "12i", 0.031, 0.3591, 0.1237]], "relaxed_in": "r²SCAN+rVV10", "before_relaxation": {"source": "a calculated one from the Alexandria database", "space_group": "P-31c", "cell": {"a": 7.147, "c": 12.275}, "sites": [["Na", "2b", 0, 0, 0], ["Tl", "2c", "1/3", "2/3", 0.25], ["Sr", "2d", "2/3", "1/3", 0.25], ["Cl", "12i", 0.0295, 0.3622, 0.1272]]}}, "values": {"formation_energy_eV_per_atom": -1.833, "energy_above_hull_meV_per_atom": 39, "cohesive_energy_eV_per_atom": 3.31, "band_gap_eV": 2.73, "gap_is_direct": true, "least_direct_gap_eV": 2.73, "density_g_per_cm3": 3.48, "volume_Å3_per_atom": 27.95, "magnetic_order": "none", "formation_energy_with_spin_orbit_eV_per_atom": -1.823, "band_gap_with_spin_orbit_eV": 2.74, "least_direct_gap_with_spin_orbit_eV": 2.74, "dimensions_of_bonding": 3, "is_polar": false, "nearest_neighbours_Å": {"Tl–Cl": 2.61, "Na–Cl": 2.82, "Sr–Cl": 2.89}, "neighbours": {"Na": "6 Cl at 2.82 Å [NaCl₆ octahedron, angles 84 to 96°]", "Tl": "6 Cl at 2.61 Å [TlCl₆ octahedron]", "Sr": "6 Cl at 2.89 Å [SrCl₆ octahedron, angles 80 to 96°]", "Cl": "1 Tl at 2.61 Å, 1 Na at 2.82 Å and 1 Sr at 2.89 Å"}, "lowest_mixture_of_other_formulas": [{"formula": "Na3TlCl6", "space_group": "P-31c", "share_of_atoms": 0.37, "formation_energy_eV_per_atom": -1.665, "structure_is_by_analogy": true}, {"formula": "SrCl2", "space_group": "Pnma", "share_of_atoms": 0.333, "formation_energy_eV_per_atom": -2.932, "structure_is_by_analogy": true}, {"formula": "TlCl3", "space_group": "C2/m", "share_of_atoms": 0.296, "formation_energy_eV_per_atom": -0.939, "structure_is_from": "the Materials Project"}], "energy_above_that_mixture_meV_per_atom": 39}, "notes_on_the_results": {"notes": ["Through its 6 Cl, Na shares corners with 6 Tl and 6 Sr. Through its 6 Cl, Tl shares edges with 3 Sr, and corners with 6 Na. Through its 6 Cl, Sr shares edges with 3 Tl, and corners with 6 Na.", "The formation energy is relative to bcc Na, hcp Tl, fcc Sr (ferromagnetic in r²SCAN+rVV10, unlike the real metal; the moments lower that metal by about 8 meV per Sr atom) and Cl₂ molecules.", "The SrCl₂ in the mixture lies 9 meV per atom below a measured form, which is in space group Fm-3m (COD 1541509).", "No moments survive from a start with parallel spins.", "The band gap is direct, at Γ."], "on_the_method": {"known_error": "On compounds with a large volume per atom in our tests, it missed measured formation enthalpies by 0.06 eV per atom and volumes by 1.7% on average. Its competing phases and elements may have used any of our builds. Put on one zero, their energies agreed within 0.13 meV per atom in nine of ten, but about one magnetic run in fifty ended in another state."}}, "run_times": {"relaxation_and_ground_state": ["The learned potential PET-MAD, first guess at the structure, which DFT may not use (18 atoms): 9 s on 4 vCPUs (AMD EPYC).", "Our DFT code, r²SCAN+rVV10 single point, 3 runs (18 atoms): from 11 s (18 k-points) to 21 s (32 k-points, spin-polarised) on 4 vCPUs (Intel Xeon), summing to 51 s.", "Our DFT code, r²SCAN+rVV10 relaxation (18 atoms, 32 k-points, 5 steps): 12 s on 16 vCPUs (Intel Xeon).", "Our DFT code, r²SCAN+rVV10 single point with band energies (18 atoms, 32 k-points, bands at 24 k-points): 16 s on 16 vCPUs (Intel Xeon).", "Our DFT code, r²SCAN+rVV10 single point with band energies (18 atoms, 32 k-points, bands at 4 k-points): 17 s on 4 vCPUs (Intel Xeon).", "Our DFT code, r²SCAN+rVV10+SOC single point with band energies (18 atoms, 18 k-points, bands at 7 k-points): 15 s on 16 vCPUs (Intel Xeon).", "Together these used 17 vCPU-minutes."]}}